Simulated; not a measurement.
{"formula": "C12H11NO6", "space_group": "P-1", "property": "band gap", "method": {"name": "HSE06, without phonons or spin–orbit coupling, but for the values that name the coupling", "program": "dft", "known_error": ""}, "structure": {"cell": {"a": 7.671, "b": 7.648, "c": 10.717, "alpha": 88.02, "beta": 85.86, "gamma": 63.14}, "sites": [["C", "2i", 0.0454, 0.2109, 0.0076], ["C", "2i", 0.0533, 0.1559, 0.8826], ["C", "2i", 0.0967, 0.7374, 0.1936], ["C", "2i", 0.1029, 0.2131, 0.2994], ["C", "2i", 0.1191, 0.6218, 0.9457], ["C", "2i", 0.1527, 0.7502, 0.5497], ["C", "2i", 0.2135, 0.0887, 0.0772], ["C", "2i", 0.2432, 0.0824, 0.1998], ["C", "2i", 0.2555, 0.5716, 0.1447], ["C", "2i", 0.2691, 0.5117, 0.022], ["C", "2i", 0.3784, 0.2114, 0.5856], ["C", "2i", 0.4332, 0.9302, 0.2407], ["H", "2i", 0.0925, 0.6726, 0.4976], ["H", "2i", 0.0911, 0.7795, 0.2894], ["H", "2i", 0.1291, 0.5709, 0.8511], ["H", "2i", 0.1796, 0.027, 0.8461], ["H", "2i", 0.1761, 0.8577, 0.4914], ["H", "2i", 0.2765, 0.1476, 0.5882], ["H", "2i", 0.2896, 0.6472, 0.588], ["H", "2i", 0.3359, 0.9803, 0.0207], ["H", "2i", 0.3156, 0.3446, 0.641], ["H", "2i", 0.3925, 0.3794, 0.9875], ["H", "2i", 0.4143, 0.2394, 0.4895], ["O", "2i", 0.0157, 0.8596, 0.6518], ["O", "2i", 0.1019, 0.3631, 0.3331], ["O", "2i", 0.4135, 0.5288, 0.326], ["O", "2i", 0.4347, 0.1821, 0.8291], ["O", "2i", 0.4405, 0.9295, 0.365], ["O", "2i", 0.4708, 0.7109, 0.8065], ["N", "2i", 0.41, 0.4551, 0.2267]], "relaxed_in": "r²SCAN+rVV10", "starting_structure": "a measured one from the Crystallography Open Database"}, "values": {"band_gap_eV": 3.16, "gap_type": "direct", "valence_top_at": "Γ", "conduction_bottom_at": "Γ", "least_direct_gap_eV": 3.16, "band_gap_with_spin_orbit_eV": 3.16}, "ground_state": {"method": "r²SCAN+rVV10", "program": "dft", "energy_above_hull_meV_per_atom": 356, "band_gap_eV": 2.43, "magnetic_order": "none"}, "notes_on_the_results": {"notes": ["Spin–orbit coupling doesn't change the gap in r²SCAN on this structure, and so is taken not to change HSE06's."]}, "run_times": {"this_property": ["HSE06 single point with band energies (60 atoms, 18 k-points, bands at 8 k-points): 38 s on 32 vCPUs (Intel Xeon).", "r²SCAN single point, 2 runs (60 atoms): 9 s (18 k-points) and 21 s (75 k-points) on 16 vCPUs (Intel Xeon).", "r²SCAN single point with band energies, 2 runs (60 atoms, 18 k-points): 9 s (bands at 15 k-points) and 22 s (bands at 87 k-points) on 16 vCPUs (Intel Xeon).", "r²SCAN+SOC single point with band energies (60 atoms, 18 k-points, with a search for the band edges over many further k-points): 44 s on 16 vCPUs (Intel Xeon).", "Together these used 48 vCPU-minutes.", "Of these, the runs added for a study of the band edges with spin–orbit coupling (methods run: r²SCAN, r²SCAN+SOC) used 28 vCPU-minutes.", "A calculation may also rest on runs that weren't added for it."]}}